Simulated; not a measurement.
{"title": "SiHCl(g) + H* → SiH₂Cl*, at a surface Si atom on H-covered Si(110)", "sort": "insertion in a surface bond", "process": "epitaxy on Si from the vapour, or its doping, pretreatment or contamination", "equation": "SiHCl(g) + H* → SiH₂Cl*", "surface": "H-covered Si(110): unreconstructed. Each dangling bond bears H. The site is a surface Si atom. In the equation, * marks a group on the surface.", "molecules": ["chlorosilylene"], "series": [{"series": "insertion in a surface bond, as the reaction changes (crystal: Si; face: (110); cover of the other sites: H; at a surface Si atom)", "what_changes": "the reaction", "here": "SiHCl(g) + H* → SiH₂Cl*"}, {"series": "insertion in a surface bond, as the face changes (reaction: SiHCl(g) + H* → SiH₂Cl*; crystal: Si; cover of the other sites: H)", "what_changes": "the face", "here": "(110), at a surface Si atom"}, {"series": "insertion in a surface bond, as the crystal changes (reaction: SiHCl(g) + H* → SiH₂Cl*; face: (110); cover of the other sites: H)", "what_changes": "the crystal", "here": "Si, at a surface Si atom"}], "method": {"slab": "The slab has 5 atomic layers, and was built at the bulk's r²SCAN+rVV10 lattice constants. Its lowest layer is held, as is the underside's ending of H. The top's reconstruction and cover were chosen, and weren't tested against others. For this record DFT relaxed all but the 24 held atoms of the slab's 84 (Si₆₀H₂₄), in a periodic cell of 11.53 by 10.87 Å at 90° (1.25 nm²) that is 25 Å high.", "dft": "Plane-wave PAW DFT in our DFT code, with a cutoff of 510 eV (around which the plane waves fade out), a 2×2 mesh of k-points shifted from Γ by 0.5 and 0.5 of a step, Gaussian smearing of 0.02 eV and a dipole correction. Each gas is one molecule in a box, at the same cutoff. Structures were converged on r²SCAN+rVV10's own forces, to 0.03 eV/Å unless a doubt says otherwise, by our optimiser, in which a learned potential only chooses the next point. Each energy is then a single point with a search for lower electronic states, magnetic ones included. The values in HSE06-D3(BJ), rev-vdW-DF2, RPBE and ωB97M-V are such single points on r²SCAN+rVV10's structures, and not those methods' own minima or saddles. RPBE has no dispersion term, so can put a state that dispersion binds, as it does a large adsorbed molecule, far too high.", "search": "Paths were searched with the potential PET-MAD (PET-MAD-S 1.6, learned from r²SCAN without spin), with D3(BJ) added. From 1 choice of reacting atoms it relaxed 110 poses with the bonds half made, tried to climb from 17 of them to saddles, and drove the bonds from 10 other starts, and found 23 paths, repeats included. 4 of the lowest paths were then tried in DFT. The record gives one that runs downhill from the gas if there is one, and otherwise the lowest, preferring those without side reactions. Each saddle has a negative curvature in DFT, and was followed down on both sides. A lower path, or another reaction altogether, may exist. Any barrier between the gas and the path's start wasn't searched for in DFT.", "clusters": "A value “on a cluster” is the slab's in ωB97M-V, plus the named method's less ωB97M-V's on H11ClSi5, which is cut from each structure around the reacting atoms, with H on its 7 cut bonds. A gas is its own cluster. Those runs are our DFT code's, all-electron and scalar-relativistic, with the functionals in x2c-TZVPPall with added diffuse functions, and with no counterpoise correction. CCSD(T) is on restricted Hartree–Fock orbitals, with a frozen core and frozen natural orbitals, in x2c-TZVPPall, and MP2 adds the step to x2c-QZVPPall with diffuse functions, without extrapolating. Whatever the cluster leaves out, such as most of a molecule's binding by dispersion, stays the hybrid's. As a test of the cut, the change from r²SCAN+rVV10 to ωB97M-V in the barrier differs by 0.01 eV between cluster and slab, or 11% of that value.", "zero_point_terms": "They are harmonic, from the vibrations of 10 atoms at and around the reacting bonds, with all the others held. Each is for r²SCAN+rVV10's own states, and needn't suit a method whose value is between others.", "warnings": "The optimiser's points go through the program's interface for dynamics, which can warn of a trajectory's energy whenever the search jumps to an unrelated structure. A real change of electronic state at a given structure shows against its single point, and is then listed as a doubt."}, "known_errors": ["This sort of step hasn't been checked against measurements. Where 17 of our saddles' energies from the gas were set against experiments, mostly for small molecules on silicon and metals, r²SCAN+rVV10 was off by 0.38 eV on average (70% of their mean size), and too low in 16. On the same structures the error was 0.30 eV (55%) in rev-vdW-DF2, 0.28 eV (51%) in RPBE.", "In 94 random steps of this kind, a second search with two to four times the tries found a path more than 0.1 eV lower, or one with no barrier, in 6, where barriers averaged 1.0 eV. Six slower ones hadn't ended, and neither search can find a mechanism that wasn't among its routes.", "On our structures, mostly of non-metals, VASP's single points repeated 133 of r²SCAN+rVV10's barriers to 0.008 eV on average (1% of their mean size), and 159 reaction energies to 0.012 eV (1%). A finer k-mesh moved such values by under 0.01 eV on average (under 1%), and by 0.17 eV at most.", "Energies are electronic ones, extrapolated to no smearing, with no zero-point, thermal or entropy terms and no spin–orbit coupling. They hold for this slab and coverage, and the slab's size wasn't varied for this case."], "reacting_bonds": {"site_and_mechanism": "the Si atom enters the Si–H bond", "bonds_to_form": ["Si85–Si5", "Si85–H83"], "bonds_to_break": ["Si5–H83"]}, "outcome": "One saddle was found on the path.", "values": [{"quantity": "barrier", "definition": "The energy of the saddle less that of the adsorbed complex. The path itself starts 0.05 eV above the latter, and no barrier between those two was calculated.", "eV": {"r²SCAN+rVV10": 0.1, "CCSD(T) on a cluster": 0.22, "HSE06-D3(BJ)": 0.15, "rev-vdW-DF2": 0.19, "RPBE": 0.18, "ωB97M-V": 0.26}, "agreement": "The slab's 4 methods with dispersion span 0.16 eV.", "zero_point_term_to_add_eV": {"r²SCAN+rVV10": -0.02}}, {"quantity": "saddle's energy from the gas", "definition": "The energy of the saddle less that of the reactants apart. It's negative where the saddle lies below the gas's level.", "eV": {"r²SCAN+rVV10": -0.67, "CCSD(T) on a cluster": -0.31, "HSE06-D3(BJ)": -0.71, "rev-vdW-DF2": -0.51, "RPBE": 0.0, "ωB97M-V": -0.28}, "agreement": "The slab's 4 methods with dispersion agree on the sign, and span 0.43 eV, or 64% of r²SCAN+rVV10's value.", "zero_point_term_to_add_eV": {"r²SCAN+rVV10": 0.03}}, {"quantity": "reverse barrier", "definition": "The energy of the saddle less that of the path's end.", "eV": {"r²SCAN+rVV10": 1.79, "CCSD(T) on a cluster": 1.98, "HSE06-D3(BJ)": 1.83, "rev-vdW-DF2": 1.67, "RPBE": 1.7, "ωB97M-V": 1.92}, "agreement": "The slab's 4 methods with dispersion span 0.25 eV, or 14% of r²SCAN+rVV10's value.", "zero_point_term_to_add_eV": {"r²SCAN+rVV10": -0.08}}, {"quantity": "adsorption energy", "definition": "The energy of the adsorbed complex less that of the reactants apart. It's negative where the gas binds, before it reacts. Only places near the reacting sites were searched.", "eV": {"r²SCAN+rVV10": -0.77, "CCSD(T) on a cluster": -0.53, "HSE06-D3(BJ)": -0.87, "rev-vdW-DF2": -0.69, "RPBE": -0.19, "ωB97M-V": -0.55}, "agreement": "The slab's 4 methods with dispersion agree on the sign, and span 0.32 eV, or 42% of r²SCAN+rVV10's value. RPBE, without dispersion, has the same sign as r²SCAN+rVV10.", "zero_point_term_to_add_eV": {"r²SCAN+rVV10": 0.06}}, {"quantity": "reaction energy", "definition": "The energy of the path's end less that of the reactants apart. It's negative where the step releases energy. The product is the minimum in which this path ends, and may not be the lowest.", "eV": {"r²SCAN+rVV10": -2.46, "CCSD(T) on a cluster": -2.29, "HSE06-D3(BJ)": -2.55, "rev-vdW-DF2": -2.18, "RPBE": -1.7, "ωB97M-V": -2.2}, "agreement": "The slab's 4 methods with dispersion agree on the sign, and span 0.37 eV, or 15% of r²SCAN+rVV10's value. RPBE, without dispersion, has the same sign as r²SCAN+rVV10.", "zero_point_term_to_add_eV": {"r²SCAN+rVV10": 0.12}}], "rate_constants": {"about": "log₁₀ of rates in s⁻¹ over one saddle at one site, by harmonic transition-state theory. Each takes its method's energies, and r²SCAN+rVV10's quantum vibrations of the atoms that the zero-point terms cover, with those under 50 cm⁻¹ raised to that. The spread is that of the methods with dispersion. It isn't the whole error, since tunnelling, other paths, anharmonic motion and the other atoms' entropy are left out. None is given where a barrier is too low for the theory, or from a molecule that the method binds by under 3kT. They haven't been checked against measurements, and aren't rates of growth or etching.", "tables": [{"of": "From the gas over the saddle. It's for a free site and an ideal gas at 1 Torr, and holds while adsorbed molecules mostly desorb again. None is given where they would mostly fill the site.", "rates": [{"celsius": 400, "log10_per_second": {"r²SCAN+rVV10": null, "CCSD(T) on a cluster": 3.2, "HSE06-D3(BJ)": null, "rev-vdW-DF2": null, "RPBE": 1.0, "ωB97M-V": 3.1}}, {"celsius": 600, "log10_per_second": {"r²SCAN+rVV10": null, "CCSD(T) on a cluster": 2.9, "HSE06-D3(BJ)": null, "rev-vdW-DF2": 4.1, "RPBE": 1.2, "ωB97M-V": 2.8}}, {"celsius": 800, "log10_per_second": {"r²SCAN+rVV10": 4.5, "CCSD(T) on a cluster": 2.8, "HSE06-D3(BJ)": null, "rev-vdW-DF2": 3.7, "RPBE": 1.3, "ωB97M-V": 2.7}}, {"celsius": 1000, "log10_per_second": {"r²SCAN+rVV10": 4.1, "CCSD(T) on a cluster": 2.7, "HSE06-D3(BJ)": 4.3, "rev-vdW-DF2": 3.5, "RPBE": 1.5, "ωB97M-V": 2.6}, "spread_in_decades": 1.7}]}, {"of": "From the adsorbed complex over the saddle. The molecule can desorb instead, so this doesn't rank gases by how readily they react.", "rates": [{"celsius": 400, "log10_per_second": {"r²SCAN+rVV10": 11.8, "CCSD(T) on a cluster": 10.9, "HSE06-D3(BJ)": 11.4, "rev-vdW-DF2": 11.1, "RPBE": null, "ωB97M-V": 10.5}, "spread_in_decades": 1.3}, {"celsius": 600, "log10_per_second": {"r²SCAN+rVV10": 11.9, "CCSD(T) on a cluster": 11.2, "HSE06-D3(BJ)": 11.6, "rev-vdW-DF2": 11.4, "RPBE": null, "ωB97M-V": 11.0}, "spread_in_decades": 0.9}, {"celsius": 800, "log10_per_second": {"r²SCAN+rVV10": 12.0, "CCSD(T) on a cluster": 11.5, "HSE06-D3(BJ)": 11.8, "rev-vdW-DF2": 11.6, "RPBE": null, "ωB97M-V": 11.3}, "spread_in_decades": 0.7}, {"celsius": 1000, "log10_per_second": {"r²SCAN+rVV10": 12.1, "CCSD(T) on a cluster": 11.6, "HSE06-D3(BJ)": 11.9, "rev-vdW-DF2": 11.8, "RPBE": null, "ωB97M-V": 11.5}, "spread_in_decades": 0.6}]}, {"of": "Backwards from the path's end over the saddle.", "rates": [{"celsius": 400, "log10_per_second": {"r²SCAN+rVV10": 0.2, "CCSD(T) on a cluster": -1.2, "HSE06-D3(BJ)": -0.1, "rev-vdW-DF2": 1.2, "RPBE": 1.0, "ωB97M-V": -0.7}, "spread_in_decades": 2.4}, {"celsius": 600, "log10_per_second": {"r²SCAN+rVV10": 3.2, "CCSD(T) on a cluster": 2.2, "HSE06-D3(BJ)": 3.0, "rev-vdW-DF2": 3.9, "RPBE": 3.8, "ωB97M-V": 2.5}, "spread_in_decades": 1.7}, {"celsius": 800, "log10_per_second": {"r²SCAN+rVV10": 5.1, "CCSD(T) on a cluster": 4.2, "HSE06-D3(BJ)": 4.9, "rev-vdW-DF2": 5.7, "RPBE": 5.6, "ωB97M-V": 4.5}, "spread_in_decades": 1.5}, {"celsius": 1000, "log10_per_second": {"r²SCAN+rVV10": 6.4, "CCSD(T) on a cluster": 5.7, "HSE06-D3(BJ)": 6.3, "rev-vdW-DF2": 6.9, "RPBE": 6.8, "ωB97M-V": 5.9}, "spread_in_decades": 1.2}]}]}, "states": {"about": "All of these are r²SCAN+rVV10's, unless a key names another method. An atom's number is its place in the cell, and a bonded neighbour is any atom within about 1.3 times the sum of the covalent radii, which at a saddle can be a mere contact. Energies count from the surface before the step, with any arriving gas far away. An imaginary wavenumber is from DFT's curvature along a direction that the optimiser's model gave, so its size is a lower limit. Stiff vibrations are the harmonic ones above 1300 cm⁻¹, of the atoms around the reacting bonds alone. Bader's charges are left out where their basins were doubtful, and on a slab with covalent bonds between like atoms, where their signs can mislead. Löwdin's are on another scale, and are too positive by the electrons that their orbitals miss, as their mean shows. A slab's gap and edges are those of the whole thin slab at its k-points, surface states and underside included, so they aren't the material's own. Those points omit Γ, so they can overstate even the slab's gap, and serve only to compare states. Where a molecule has no bound empty level, its LUMO is a state of its box. The dipole is the whole cell's, and is positive where its positive end is on top.", "in_order": [{"state": "the surface before the step", "is": "a minimum", "lengths_Å": {"Si5–H83": 1.5}, "stiff_vibrations_per_cm": [2146, 2147, 2152], "bonded_neighbours_Å": {"Si5": "H83 1.50, Si2 2.34, Si3 2.34, Si17 2.35", "H83": "Si5 1.50"}, "loewdin_charges_e": {"Si5": 0.14, "H83": -0.05, "mean of all atoms": 0.04}, "gap_eV": {"r²SCAN+rVV10": 2.07, "HSE06-D3(BJ)": 2.5}, "band_edges_from_the_vacuum_eV": {"r²SCAN+rVV10": {"highest_filled": -5.29, "lowest_empty": -3.23}, "HSE06-D3(BJ)": {"highest_filled": -5.52, "lowest_empty": -3.02}}, "dipole_e_Å": 0.0}, {"state": "the arriving gas", "is": "a molecule of SiHCl", "stiff_vibrations_per_cm": [2000], "bonded_neighbours_Å": {"Si85": "H87 1.53, Cl86 2.08"}, "loewdin_charges_e": {"Si85": 0.46, "mean of all atoms": 0.06}, "homo_lumo_gap_eV": {"r²SCAN+rVV10": 2.43, "HSE06-D3(BJ)": 3.25}}, {"state": "the adsorbed complex", "is": "a minimum off the path, the lowest that was found with the gas whole, which may lie at another site", "energy_eV": -0.77, "lengths_Å": {"Si85–H83": 1.7, "Si85–Si5": 2.96}, "stiff_vibrations_per_cm": [1460, 2016, 2168, 2172], "bonded_neighbours_Å": {"Si5": "H83 1.63, Si3 2.34, Si2 2.34, Si17 2.36", "H83": "Si5 1.63, Si85 1.70", "Si85": "H87 1.52, H83 1.70, Cl86 2.12"}, "loewdin_charges_e": {"Si5": 0.22, "H83": -0.07, "Si85": 0.35, "mean of all atoms": 0.04}, "gap_eV": {"r²SCAN+rVV10": 2.02, "HSE06-D3(BJ)": 2.47}, "dipole_e_Å": -0.29}, {"state": "the path's start", "is": "a minimum", "energy_eV": -0.72, "lengths_Å": {"Si85–Si5": 2.54, "Si85–H83": 1.8, "Si5–H83": 1.6}}, {"state": "the saddle", "is": "a saddle", "energy_eV": -0.67, "lengths_Å": {"Si85–Si5": 2.38, "Si85–H83": 1.67, "Si5–H83": 1.78}, "angles_deg": {"H83–Si5–Si85": 44, "Si5–H83–Si85": 87}, "imaginary_wavenumber_per_cm": 287, "stiff_vibrations_per_cm": [1512, 2158, 2162, 2163], "bonded_neighbours_Å": {"Si5": "H83 1.78, Si3 2.34, Si2 2.34, Si85 2.38, Si17 2.39", "H83": "Si85 1.67, Si5 1.78", "Si85": "H87 1.49, H83 1.67, Cl86 2.08, Si5 2.38"}, "loewdin_charges_e": {"Si5": 0.17, "H83": -0.02, "Si85": 0.38, "mean of all atoms": 0.04}, "gap_eV": {"r²SCAN+rVV10": 1.91, "HSE06-D3(BJ)": 2.36}, "dipole_e_Å": -0.17}, {"state": "the path's end", "is": "a minimum", "energy_eV": -2.46, "lengths_Å": {"Si85–Si5": 2.36, "Si85–H83": 1.48, "Si5–H83": 3.3}, "stiff_vibrations_per_cm": [2145, 2164, 2205, 2242], "bonded_neighbours_Å": {"Si5": "Si3 2.35, Si2 2.35, Si17 2.36, Si85 2.36", "H83": "Si85 1.48", "Si85": "H83 1.48, H87 1.48, Cl86 2.07, Si5 2.36"}, "loewdin_charges_e": {"Si5": -0.03, "H83": -0.08, "Si85": 0.63, "mean of all atoms": 0.04}, "gap_eV": {"r²SCAN+rVV10": 2.05, "HSE06-D3(BJ)": 2.48}, "dipole_e_Å": -0.15}]}, "structures": {"about": "Positions in Å of the reacting groups and the atoms that hold them, with the vacuum along +z. The slab is periodic in its plane, so two bonded atoms may be printed a cell apart. The minima and saddles are r²SCAN+rVV10's.", "the path's start": "Si2 3.81 1.36 14.91; Si3 7.72 1.34 14.88; Si5 5.77 2.64 14.89; Si17 5.76 4.07 12.97; H83 5.84 3.90 15.88; Si85 5.91 2.96 17.41; Cl86 4.08 3.74 18.12; H87 6.80 4.17 17.61", "the saddle": "Si2 3.81 1.36 14.90; Si3 7.70 1.34 14.86; Si5 5.76 2.66 14.92; Si17 5.76 4.07 12.99; H83 5.61 4.19 15.81; Si85 5.83 3.30 17.21; Cl86 3.99 3.72 18.09; H87 6.70 4.46 17.57", "the path's end": "Si2 3.84 1.36 14.88; Si3 7.69 1.35 14.86; Si5 5.77 2.70 14.90; Si17 5.77 4.09 13.00; H83 5.68 5.18 17.08; Si85 5.89 3.71 17.03; Cl86 4.43 2.87 18.24; H87 7.20 3.40 17.66"}, "run_times": ["relaxations with the learned potential PET-MAD and D3(BJ) (84 atoms): 15 s on 8 vCPUs (Intel Xeon).", "search for the step's paths with the learned potential PET-MAD and D3(BJ) (87 atoms): 1,190 s on 16 vCPUs (AMD EPYC).", "r²SCAN+rVV10 relaxation in our DFT code, with the learned potential PET-MAD choosing the steps, 3 runs (84 to 87 atoms): 29 to 65 s each on 16 vCPUs (AMD EPYC).", "r²SCAN+rVV10 single point in our DFT code, with a search for lower electronic states, 6 runs (84 to 87 atoms): 43 to 86 s each on 16 vCPUs (AMD EPYC).", "r²SCAN+rVV10 relaxation of a molecule in our DFT code, with the learned potential PET-MAD choosing the steps (3 atoms): 22 s on 8 vCPUs (Intel Xeon).", "r²SCAN+rVV10 single point of a molecule in our DFT code, with a search for lower electronic states (3 atoms): 26 s on 8 vCPUs (AMD EPYC).", "r²SCAN+rVV10 search for saddles and their ends in our DFT code, with the learned potential PET-MAD choosing the steps (87 atoms): 642 s on 16 vCPUs (AMD EPYC).", "rev-vdW-DF2 single point of a molecule in our DFT code, with a search for lower electronic states (3 atoms): 26 s on 8 vCPUs (AMD EPYC).", "RPBE single point of a molecule in our DFT code, with a search for lower electronic states (3 atoms): 14 s on 8 vCPUs (AMD EPYC).", "HSE06-D3(BJ) single point of a molecule in our DFT code, with a search for lower electronic states (3 atoms): 21 s on 8 vCPUs (AMD EPYC).", "ωB97M-V single point of a molecule in our DFT code, with a search for lower electronic states (3 atoms): 48 s on 8 vCPUs (AMD EPYC).", "rev-vdW-DF2 single point in our DFT code, with a search for lower electronic states (84 atoms): 37 s on 16 vCPUs (AMD EPYC).", "RPBE single point in our DFT code, with a search for lower electronic states (84 atoms): 26 s on 16 vCPUs (AMD EPYC).", "HSE06-D3(BJ) single point in our DFT code, with a search for lower electronic states (84 atoms): 14 s on one H200.", "ωB97M-V single point in our DFT code, with a search for lower electronic states (84 atoms): 33 s on one H200.", "rev-vdW-DF2 single points on 3 structures in our DFT code, with a search for lower electronic states (87 atoms): 108 s on 16 vCPUs (AMD EPYC).", "RPBE single points on 3 structures in our DFT code, with a search for lower electronic states (87 atoms): 76 s on 16 vCPUs (AMD EPYC).", "HSE06-D3(BJ) single points on 3 structures in our DFT code, with a search for lower electronic states (87 atoms): 37 s on one H200.", "ωB97M-V single points on 3 structures in our DFT code, with a search for lower electronic states (87 atoms): 105 s on one H200.", "r²SCAN+rVV10 force constants by finite differences in our DFT code, 4 runs (84 to 87 atoms): 274 to 396 s each on 16 vCPUs (AMD EPYC).", "r²SCAN+rVV10 force constants by finite differences in our DFT code (3 atoms): 46 s on 8 vCPUs (AMD EPYC).", "single points of a molecule or a capped cluster in HSE06-D3(BJ), ωB97M-V, r²SCAN+rVV10, in a triple-zeta basis, in our DFT code, 5 runs (3 to 17 atoms): 5 to 11 s each on 8 vCPUs (AMD EPYC).", "CCSD(T) of a molecule or a capped cluster in a triple-zeta basis, with MP2 in a quadruple-zeta one, in our DFT code, 2 runs (3 to 14 atoms): 7 to 60 s each on 8 vCPUs (AMD EPYC).", "CCSD(T) of a molecule or a capped cluster in a triple-zeta basis, with MP2 in a quadruple-zeta one, in our DFT code, 3 runs (17 atoms): 41 to 60 s each on 16 vCPUs (AMD EPYC)."]}